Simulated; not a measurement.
{"formula": "HgCd2Te3", "space_group": "Cc", "property": "surface energy and band edges", "of": {"face": "(1 0 1)", "terminations": ["HgCd2Te3, with HgCd2Te3 at 2.30 Å beneath it as cut", "HgCd2Te3, with HgCd2Te3 at 2.30 Å beneath it as cut"]}, "method": {"name": "r²SCAN+rVV10 on a slab, with HSE06 for the band edges that are marked so", "program": "dft", "known_error": "In our tests on ten faces, ionisation energies were on average 0.4 eV off in HSE06 and 0.8 in r²SCAN, and up to 1.1 and 1.7 too low (MgO), and seven faces' affinities 0.3 and 0.4 eV off on average, and up to 0.9 and 1.2; the surface energy is untested."}, "notes": ["The cut breaks 4.4 Cd–Te (2.82 Å) and 2.2 Hg–Te (2.83 Å) bonds per nm², for the two new faces together.", "The slab's two sides end in the same planes, but their atoms may lie differently, so its energy and stress are their means, and any pair of numbers has one for each.", "The slab is bare and stoichiometric. A learned potential (PET-OMat) chose its cut and starting positions, from which r²SCAN+rVV10 relaxed it, with its middle held. A reconstruction may have been missed.", "The remaining notes are on the crystal's structure and ground state.", "The ground state's two gaps alone don't show whether spin–orbit coupling has inverted the bands.", "Without spin–orbit coupling, a narrow gap in r²SCAN+rVV10 of a compound of Sb, Te, Hg or Tl can be too wide as well as too narrow.", "With spin–orbit coupling a gap in r²SCAN+rVV10 is usually too narrow, unless the bands are inverted, so it needn't be nearer the real one than the gap without."], "caution": "Some of these results are doubtful; see the notes after them.", "structure": {"cell": {"a": 7.985, "b": 13.828, "c": 7.989, "beta": 109.52}, "sites": [["Hg", "4a", 0, 0.0832, 0], ["Cd", "4a", -0.0007, 0.4168, 0.0005], ["Cd", "4a", 0.0005, 0.25, 0.5005], ["Te", "4a", 0.3751, 0.2497, 0.6261], ["Te", "4a", 0.3744, 0.4164, 0.1247], ["Te", "4a", 0.3759, 0.0835, 0.126]], "relaxed_in": "r²SCAN+rVV10", "starting_structure": "a calculated one from the Alexandria database", "slab": {"atoms": 96, "thickness_A": 18.4, "surface_cell": {"a": 13.05, "b": 13.83, "gamma": 90.0}}}, "values": {"mean_surface_energy_J_per_m2": 0.33, "ionisation_energy_eV": [5.36, 5.34], "electron_affinity_eV": [4.75, 4.74], "ionisation_energy_hse06_eV": [5.57, 5.56], "electron_affinity_hse06_eV": [4.56, 4.54], "mean_tensile_surface_stress_averaged_over_directions_N_per_m": 0.3, "outer_atoms_move_out_from_slab_middle_A": [{"Te": 0.24, "Cd": -0.6, "Hg": -0.62}, {"Te": 0.24, "Cd": -0.61, "Hg": -0.6}]}, "ground_state": {"method": "r²SCAN+rVV10", "program": "dft", "energy_above_hull_meV_per_atom": 4, "magnetic_order": "none"}, "notes_on_the_results": {"notes": ["The values leave out spin–orbit coupling, which takes the crystal's gap from 0.61 to 0.35 eV, and can move both band edges. If it inverts the bands, the real face may have states that cross the gap."]}, "run_times": {"this_property": ["The learned potential PET-OMat, first guess at the structure, which DFT may not use (12 atoms): 16 s on 4 vCPUs (Intel Xeon).", "The learned potential PET-OMat, screening and relaxations of candidate slabs, 4 runs (at most 128 atoms): from 45 s (1 face) to 3.0 min (15 faces) on 16 vCPUs, summing to 5.6 min.", "r²SCAN+rVV10 relaxation in a fixed cell (24 atoms, 9 k-points, cell with vacuum, 6 steps): 3.1 min on 4 vCPUs (Intel Xeon 6975P-C).", "r²SCAN+rVV10 single point, 4 runs: from 65 s (12 atoms, 80 k-points) to 2.3 min (24 atoms, 16 k-points, cell with vacuum) on 4 vCPUs (Intel Xeon), summing to 7.0 min.", "r²SCAN+rVV10 relaxation in a fixed cell (36 atoms, 9 k-points, cell with vacuum, 5 steps): 5 s on one H100 GPU.", "r²SCAN+rVV10 relaxation in a fixed cell, 4 runs (cell with vacuum): from 43 s (60 atoms, 3 k-points, 4 steps) to 8.6 min (96 atoms, 3 k-points, 5 steps) on 16 vCPUs, summing to 12 min.", "r²SCAN+rVV10 single point (36 atoms, 16 k-points, cell with vacuum): 4 s on one H100 GPU.", "r²SCAN+rVV10 single point, 15 runs: from 14 s (12 atoms, 96 k-points) to 3.8 min (60 atoms, 8 k-points, cell with vacuum) on 16 vCPUs, summing to 24 min.", "r²SCAN+rVV10 single point with band energies, 3 runs (cell with vacuum): from 61 s (36 atoms, 16 k-points, bands at 20 k-points) to 4.4 min (96 atoms, 8 k-points, bands at 11 k-points) on 16 vCPUs (AMD EPYC), summing to 9.8 min.", "r²SCAN+rVV10 single point with band energies, 2 runs (12 atoms, bands at 1 k-point): 21 s (60 k-points) and 48 s (36 k-points) on 4 vCPUs (Intel Xeon).", "HSE06 single point with band energies (12 atoms, 36 k-points, bands at 1 k-point): 51 s on 32 vCPUs (Intel Xeon).", "HSE06 single point, 3 runs (cell with vacuum): from 75 s (24 atoms, 9 k-points) to 10 min (60 atoms, 3 k-points) on 16 vCPUs, summing to 19 min.", "Together these used 20 vCPU-hours and 10 s of an H100.", "These runs were for 5 cuts of its faces together."]}}